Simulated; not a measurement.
{"formula": "RaLa2PdO5", "space_group": "P4/mbm", "property": "band gap", "method": {"name": "HSE06, without phonons or spin–orbit coupling, but for the values that name the coupling", "program": "dft", "known_error": "We have no test on such crystals, and in our tests on nine compounds of Pd, Pt or Ir without moments, none an oxide, fluoride or chloride, HSE06 missed the measured gap by 0.3 eV on average, either way."}, "notes": ["If this gap lies between the filled and the empty d levels of Pd, excitations within that shell can absorb light far below it.", "HSE06's band edges were sought on its k-mesh, at points where the ground state's bands lie at or near their edges, and where its own levels pointed to a narrower gap. So a place that symmetry doesn't fix is usually taken from those bands, and is only rough.", "The change that spin–orbit coupling makes to the gap is from HSE06 made self-consistent with it.", "Coordinates of k are in the reciprocal axes of the conventional cell.", "The remaining notes are on the crystal's structure and ground state.", "Nearly all the compounds of Ra from which the hull is built are copies of like elements' compounds, so a missing competing phase is likelier than usual."], "values": {"band_gap_eV": 4.21, "gap_type": "indirect, but nearly direct", "valence_top_at": "Z", "conduction_bottom_at": "near k = (0.26, 0.25, 0.5)", "least_direct_gap_eV": 4.24, "least_direct_gap_at": "near k = (0.26, 0.25, 0.5)", "band_gap_with_spin_orbit_eV": 4.18, "gap_type_with_spin_orbit": "indirect", "least_direct_gap_with_spin_orbit_eV": 4.22}, "structure": {"cell": {"a": 6.926, "c": 5.981}, "sites": [["Ra", "2a", 0, 0, 0], ["La", "4h", 0.1752, 0.6752, 0.5], ["Pd", "2d", 0, 0.5, 0], ["O", "2b", 0, 0, 0.5], ["O", "8k", 0.3603, 0.8603, 0.2474]], "relaxed_in": "r²SCAN", "starting_structure": "a guess, made by putting other elements into another crystal's structure, with its cell estimated from like compounds, by learned potentials and a fit to DFT's volumes"}, "ground_state": {"method": "r²SCAN", "program": "dft", "energy_above_hull_meV_per_atom": 0, "band_gap_eV": 2.73, "band_gap_with_spin_orbit_eV": 2.71, "magnetic_order": "none"}, "run_times": {"this_property": ["HSE06 single point with band energies, 2 runs (18 atoms): 20 s (3×3×3 k-mesh, bands at 3 k-points) and 22 s (36 k-points, bands at 6 k-points) on 32 vCPUs (Intel Xeon).", "HSE06+SOC single point with band energies (18 atoms, 3×3×3 k-mesh, bands at 3 k-points): 22 min on 16 vCPUs (Intel Xeon).", "Together these used 6.2 vCPU-hours."]}}